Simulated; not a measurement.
{"formula": "Mn3Ni4Al", "space_group": "I4/mmm", "property": "relaxed structure and formation energy", "method": {"name": "r²SCAN", "program": "dft", "known_error": "On magnetic metals in our tests, it missed measured formation enthalpies by 0.08 eV per atom and volumes by 2% on average. Its competing phases and elements may have used any of our builds. Put on one zero, their energies agreed within 0.13 meV per atom in nine of ten, but about one magnetic run in fifty ended in another state."}, "notes": ["A learned potential took the relaxation's first steps, and DFT finished it. No distortion of lower symmetry was looked for, except any that an order of spins or orbitals brings, so the crystal may be unstable against one.", "The hull is built from a list of measured and predicted phases of these elements, in the same method. Most of those were relaxed by a learned potential and then loosely by DFT, which in a few left the potential's cell as it was.", "In our tests the cohesive energies of 22 transition metals missed by 0.4 eV per atom on average, and a compound carries its elements' errors in proportion.", "The states at the Fermi level are averaged over about 0.1 eV.", "A label such as Mn1 counts that element's sites, in the structure's order.", "The formation energy is relative to antiferromagnetic δ-Mn (lower in r²SCAN than its usual form), ferromagnetic fcc Ni and fcc Al.", "Our list of phases has no other structure of this formula, so none was compared.", "r²SCAN can give a metal moments that are too large, or that the real one lacks, and can choose the wrong order.", "r²SCAN's large moments on Mn made several metals' volumes over 5% too large in our tests."], "structure": {"cell": {"a": 4.01, "c": 12.147}, "sites": [["Mn", "2a", 0, 0, 0], ["Mn", "4e", 0, 0, 0.2513], ["Ni", "8g", 0, 0.5, 0.124], ["Al", "2b", 0, 0, 0.5]], "relaxed_in": "r²SCAN", "before_relaxation": {"source": "a calculated one from the Alexandria database", "space_group": "I4/mmm", "cell": {"a": 4.018, "c": 12.162}, "sites": [["Mn", "2a", 0, 0, 0], ["Mn", "4e", 0, 0, 0.2511], ["Ni", "8g", 0, 0.5, 0.1245], ["Al", "2b", 0, 0, 0.5]]}}, "values": {"formation_energy_eV_per_atom": -0.383, "energy_above_hull_meV_per_atom": 15, "cohesive_energy_eV_per_atom": 4.37, "band_gap_eV": 0.0, "states_at_fermi_level_per_eV_per_atom": 0.42, "unenhanced_sommerfeld_coefficient_mJ_per_K2_per_mol_of_atoms": 0.99, "density_g_per_cm3": 7.25, "volume_Å3_per_atom": 12.21, "magnetic_order": "ferromagnetic", "kind_of_order_is_decided_in_this_method": true, "net_moment_μB_per_formula_unit": 14.23, "dimensions_of_bonding": 3, "is_polar": false, "nearest_neighbours_Å": {"Mn–Ni": 2.51, "Ni–Al": 2.51}, "neighbours": {"Mn1": "8 Ni at 2.51 Å, 4 Al at 2.84 Å and 2 Mn at 3.05 Å", "Mn2": "8 Ni (4 at 2.51 and 4 at 2.53 Å), 5 Mn (4 at 2.84 and 1 at 3.05 Å) and 1 Al at 3.02 Å", "Ni": "6 Mn (4 at 2.51 and 2 at 2.53 Å), 2 Al at 2.51 Å and 4 Ni at 2.84 Å", "Al": "8 Ni at 2.51 Å and 4 Mn at 2.84 Å"}, "lowest_mixture_of_other_formulas": [{"formula": "MnNi", "space_group": "Pm-3m", "share_of_atoms": 0.5, "formation_energy_eV_per_atom": -0.292, "structure_is_from": "the Materials Project"}, {"formula": "Ni2MnAl", "space_group": "I4/mmm", "share_of_atoms": 0.5, "formation_energy_eV_per_atom": -0.505, "structure_is_by_analogy": true}], "energy_above_that_mixture_meV_per_atom": 15}, "run_times": {"relaxation_and_ground_state": ["The learned potential PET-OMat, first guess at the structure, which DFT may not use (8 atoms): 9 s on 4 vCPUs (AMD EPYC).", "r²SCAN single point, 10 runs (spin-polarised): from 8 s (8 atoms, 100 k-points) to 32 s (16 atoms, 256 k-points, light settings) on 4 vCPUs (AMD EPYC), summing to 2.5 min.", "r²SCAN single point, 5 runs (16 atoms, spin-polarised): from 12 s (256 k-points, light settings) to 24 s (288 k-points, light settings) on 16 vCPUs (AMD EPYC), summing to 84 s.", "r²SCAN relaxation, 5 runs (spin-polarised): from 12 s (8 atoms, 400 k-points, 6 steps) to 34 s (16 atoms, 200 k-points, 9 steps) on 16 vCPUs (AMD EPYC), summing to 1.8 min.", "r²SCAN single point with band energies (8 atoms, 864 k-points, bands at 187 k-points, spin-polarised): 21 s on 16 vCPUs (AMD EPYC).", "Together these used 68 vCPU-minutes."]}}